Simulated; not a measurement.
{"formula": "TiTaVIr", "space_group": "F-43m", "property": "relaxed structure and formation energy", "method": {"name": "r²SCAN", "program": "our DFT code", "known_error": "On magnetic metals in our tests, it missed measured formation enthalpies by 0.08 eV per atom and volumes by 2% on average. Its competing phases and elements may have used any of our builds. Put on one zero, their energies agreed within 0.13 meV per atom in nine of ten, but about one magnetic run in fifty ended in another state."}, "notes": ["A learned potential took the relaxation's first steps, and DFT finished it. No distortion of lower symmetry was looked for, except any that an order of spins or orbitals brings, so the crystal may be unstable against one.", "The values with spin–orbit coupling rest on a further run, with no atom moved and the spins started along c. All the others leave it out. In our tests on six compounds, our DFT code and VASP differed by 0.01 eV per atom on average in the coupling's effect on the formation energy.", "The hull is built from a list of measured and predicted phases of these elements, in the same method. Most of those were relaxed by a learned potential and then loosely by DFT, which in a few left the potential's cell as it was.", "In our tests the cohesive energies of 22 transition metals missed by 0.4 eV per atom on average, and a compound carries its elements' errors in proportion.", "The states at the Fermi level are averaged over about 0.1 eV.", "The formation energy is relative to ω-Ti (lower in r²SCAN than its usual form), bcc Ta, bcc V and fcc Ir.", "Our list of phases has no other structure of this formula, so none was compared.", "r²SCAN can give a metal moments that are too large, or that the real one lacks, and can choose the wrong order."], "values": {"formation_energy_eV_per_atom": -0.556, "energy_above_hull_meV_per_atom": 55, "cohesive_energy_eV_per_atom": 6.67, "band_gap_eV": 0.0, "states_at_fermi_level_per_eV_per_atom": 0.59, "unenhanced_sommerfeld_coefficient_mJ_per_K2_per_mol_of_atoms": 1.38, "density_g_per_cm3": 12.8, "volume_Å3_per_atom": 15.3, "magnetic_order": "ferromagnetic", "kind_of_order_is_decided_in_this_method": true, "net_moment_μB_per_formula_unit": 0.92, "formation_energy_with_spin_orbit_eV_per_atom": -0.569, "band_gap_with_spin_orbit_eV": 0.0, "states_at_fermi_level_with_spin_orbit_per_eV_per_atom": 0.64, "dimensions_of_bonding": 3, "is_polar": false, "nearest_neighbours_Å": {"Ta–V": 2.71, "Ti–Ir": 2.71, "Ti–V": 2.71}, "neighbours": {"Ti": "4 V at 2.71 Å, 4 Ir at 2.71 Å and 6 Ta at 3.13 Å", "Ta": "4 V at 2.71 Å, 4 Ir at 2.71 Å and 6 Ti at 3.13 Å", "V": "4 Ti at 2.71 Å, 4 Ta at 2.71 Å and 6 Ir at 3.13 Å", "Ir": "4 Ti at 2.71 Å, 4 Ta at 2.71 Å and 6 V at 3.13 Å"}, "lowest_mixture_of_other_formulas": [{"formula": "Ta2V3Ir", "space_group": "P6_3/mmc", "share_of_atoms": 0.3, "formation_energy_eV_per_atom": -0.434, "structure_is_by_analogy": true}, {"formula": "Ti3VIr2", "space_group": "P-3m1", "share_of_atoms": 0.3, "formation_energy_eV_per_atom": -0.799, "structure_is_by_analogy": true}, {"formula": "Ta3Ir", "space_group": "Pm-3n", "share_of_atoms": 0.2, "formation_energy_eV_per_atom": -0.542, "structure_is_by_analogy": true}, {"formula": "Ti2VIr", "space_group": "Fm-3m", "share_of_atoms": 0.2, "formation_energy_eV_per_atom": -0.667, "structure_is_from": "the Materials Project"}], "energy_above_that_mixture_meV_per_atom": 55}, "structure": {"cell": {"a": 6.256}, "sites": [["Ti", "4a", 0, 0, 0], ["Ta", "4b", 0.5, 0.5, 0.5], ["V", "4c", 0.25, 0.25, 0.25], ["Ir", "4d", 0.75, 0.75, 0.75]], "relaxed_in": "r²SCAN", "before_relaxation": {"source": "a calculated one from the Alexandria database", "space_group": "F-43m", "cell": {"a": 6.267}, "sites": [["Ti", "4a", 0, 0, 0], ["Ta", "4b", 0.5, 0.5, 0.5], ["V", "4c", 0.25, 0.25, 0.25], ["Ir", "4d", 0.75, 0.75, 0.75]]}}, "run_times": {"relaxation_and_ground_state": ["The learned potential PET-OMat, first guess at the structure, which DFT may not use (4 atoms): 8 s on 4 vCPUs (AMD EPYC).", "Our DFT code, r²SCAN single point, 8 runs: from 5 s (4 atoms, 5×5×5 k-mesh, spin-polarised) to 44 s (16 atoms, 128 k-points, spin-polarised, light settings) on 4 vCPUs (AMD EPYC), summing to 2.6 min.", "Our DFT code, r²SCAN relaxation (4 atoms, 9×9×9 k-mesh, spin-polarised, 5 steps): 10 s on 4 vCPUs (AMD EPYC).", "Our DFT code, r²SCAN relaxation, 3 runs (spin-polarised, 4 steps): from 11 s (4 atoms, 15×15×15 k-mesh) to 20 s (8 atoms, 720 k-points) on 16 vCPUs (AMD EPYC), summing to 43 s.", "Our DFT code, r²SCAN single point with band energies (4 atoms, 15×15×15 k-mesh, bands at 132 k-points, spin-polarised): 23 s on 4 vCPUs (AMD EPYC).", "Our DFT code, r²SCAN single point with density of states (4 atoms, 13×13×13 k-mesh, spin-polarised): 20 s on 4 vCPUs (AMD EPYC).", "Our DFT code, r²SCAN+SOC single point with density of states (4 atoms, 13×13×13 k-mesh): 26 s on 16 vCPUs (AMD EPYC).", "Together these used 33 vCPU-minutes."]}}